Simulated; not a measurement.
{"formula": "CdSiAsP", "space_group": "I2_12_12_1", "property": "point defect", "of": {"defect": "C on As's site"}, "method": {"name": "HSE06 supercell at one k-point, with the atoms held where r²SCAN left them after a search in PBEsol, and corrected for its size", "program": "VASP 6.6.1, with our DFT code for the band gap and the permittivities, and pydefect 0.10.1 for the correction", "known_error": "Only two deep acceptors' levels were checked, which were 0.06 and 0.13 eV deeper than measured."}, "notes": ["Charges from +1 to −1 were calculated, in a supercell of 48 atoms whose images lie 10.7 Å apart. There, at one mean-value k-point, away from Γ, VASP relaxed seven defect structures with PBEsol, and then, with r²SCAN, the best at each charge that the defect held. A relaxation stops, often at its first step in the second functional, once it is predicted to gain under 4 meV more in the first or 8 meV in the second, and that gain is counted. One that runs out of steps may have up to 50 meV left. The size correction (after Kumagai and Oba) uses a static permittivity of 12.6 to 13.2 by axis.", "Only the nearest neighbours are listed, so longer bonds may be left out.", "The remaining notes are on the crystal's structure and ground state.", "The gap in r²SCAN is typically 20 to 30% too narrow, by our tests."], "caution": "Some of these results are doubtful; see the notes after them.", "structure": {"cell": {"a": 5.766, "b": 5.846, "c": 10.705}, "sites": [["Cd", "4c", 0, 0.25, 0.1173], ["Si", "4c", 0, 0.25, 0.6208], ["As", "4a", 0.2884, 0, 0.25], ["P", "4b", 0.25, 0.5485, 0]], "relaxed_in": "r²SCAN", "starting_structure": "a calculated one, made by putting other elements into a structure from the Materials Project or the Crystallography Open Database and relaxing it with the learned potential PET-OMat"}, "values": {"host_band_gap_eV": 1.85, "stable_charges": null, "transition_levels": [{"charges": "+1/-1", "above_valence_band_eV": null, "below_conduction_band_eV": null}]}, "ground_state": {"method": "r²SCAN", "program": "our DFT code", "energy_above_hull_meV_per_atom": 6, "magnetic_order": "none"}, "notes_on_the_results": {"notes": ["VASP then ran HSE06 on two of the defect's structures and on the perfect cell, with the atoms held. Those are the states that were stable in r²SCAN or might become so, and the hybrid hasn't tested any other charge. The valence-band top is the perfect cell's highest level, moved by r²SCAN's step from its k-point to the true top, and the gap of 1.8 eV is HSE06's by our DFT code.", "The study in r²SCAN has these doubts. At a charge of +1, but for the move of the valence-band top to HSE06's, holes are bound hardly more deeply than in the perfect crystal, if at all, and may lie on the host. So that charge isn't counted. Whether a charge more positive than −1 is stable isn't known, since that turns on an energy that this method can't give. The hybrid ran only on its structures, so a level beside a charge of +1 isn't settled here either.", "As the Fermi level rises through the gap, the defect's charge seems to go from +1 to −1. (+1/−1) isn't settled, and came out 0.23 eV above the valence-band top and 1.62 eV below the conduction-band bottom. It takes more than one electron at once (negative U), and there the charge 0 lies 0.20 eV higher by a hydrogen-like estimate.", "Counting from the valence-band top, the study from r²SCAN's energies, in the same gap, has (+1/−1) at 0.16 eV. Not all of that study's levels are settled.", "At a charge of −1, it has 2 Si at 1.85 Å and 2 Cd at 2.31 Å, where As had 2 Si at 2.35 Å and 2 Cd at 2.63 Å. At a charge of +1, it has 2 Si at 1.80 to 1.83 Å and 2 Cd at 2.31 Å, where As had 2 Si at 2.35 Å and 2 Cd at 2.63 Å, and 2 P atoms have moved 0.7 Å off their sites."]}, "run_times": {"this_property": ["Our DFT code, r²SCAN single point (8 atoms, 72 k-points): 8 s on 4 vCPUs (AMD EPYC).", "Our DFT code, HSE06 single point with band energies (8 atoms, 75 k-points, bands at 5 k-points): 75 s on 16 vCPUs (AMD EPYC).", "Our DFT code, r²SCAN single point with band energies (8 atoms, 5×5×5 k-mesh, bands at 4 k-points): 13 s on 4 vCPUs (AMD EPYC).", "Our DFT code, r²SCAN DFPT Γ-point phonons, permittivity and Born charges with their ground state (8 atoms, 128 k-points, further k-points of its own for the field's response): 43 s on 16 vCPUs (AMD EPYC).", "pydefect, finite-size charge corrections, 8 runs: 2 to 3 s each on 4 vCPUs, summing to 20 s.", "Its runs, timed or not, include those on the perfect crystal, and the semilocal search for the defect's structures."]}}